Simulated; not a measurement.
{"formula": "CaMgPtGa", "space_group": "Amm2", "property": "relaxed structure and formation energy", "method": {"name": "r²SCAN", "program": "our DFT code", "known_error": "On alloys and other crystals with few anions or none in our tests, it missed measured formation enthalpies by 0.05 eV per atom and volumes by 1.5% on average. Its competing phases and elements may have used any of our builds. Put on one zero, their energies agreed within 0.13 meV per atom in nine of ten, but about one magnetic run in fifty ended in another state."}, "notes": ["A learned potential took the relaxation's first steps, and DFT finished it. No distortion of lower symmetry was looked for, except any that an order of spins or orbitals brings, so the crystal may be unstable against one.", "The values with spin–orbit coupling rest on a further run, with no atom moved. All the others leave it out. In our tests on six compounds, our DFT code and VASP differed by 0.01 eV per atom on average in the coupling's effect on the formation energy.", "The hull is built from a list of measured and predicted phases of these elements, in the same method. Most of those were relaxed by a learned potential and then loosely by DFT, which in a few left the potential's cell as it was.", "In our tests the cohesive energies of 22 transition metals missed by 0.4 eV per atom on average, and a compound carries its elements' errors in proportion.", "The states at the Fermi level are averaged over about 0.1 eV.", "A label such as Ca1 counts that element's sites, in the structure's order.", "The formation energy is relative to fcc Ca, hcp Mg, fcc Pt and α-Ga.", "Our list of phases has no other structure of this formula, so none was compared."], "structure": {"cell": {"a": 7.751, "b": 4.164, "c": 10.271}, "sites": [["Ca", "2a", 0, 0, 0], ["Ca", "2b", 0.5, 0, 0.1235], ["Mg", "4c", 0.1978, 0, 0.7183], ["Pt", "2a", 0, 0, 0.2882], ["Pt", "2b", 0.5, 0, 0.8477], ["Ga", "4c", 0.3039, 0, 0.4046]], "relaxed_in": "r²SCAN", "before_relaxation": {"source": "a calculated one from the Open Quantum Materials Database", "space_group": "Amm2", "cell": {"a": 7.869, "b": 4.144, "c": 10.327}, "sites": [["Ca", "2a", 0, 0, 0], ["Ca", "2b", 0.5, 0, 0.1256], ["Mg", "4c", 0.1981, 0, 0.7167], ["Pt", "2a", 0, 0, 0.2893], ["Pt", "2b", 0.5, 0, 0.8476], ["Ga", "4c", 0.3012, 0, 0.4084]]}}, "values": {"formation_energy_eV_per_atom": -0.779, "energy_above_hull_meV_per_atom": 24, "cohesive_energy_eV_per_atom": 3.86, "band_gap_eV": 0.0, "states_at_fermi_level_per_eV_per_atom": 0.38, "unenhanced_sommerfeld_coefficient_mJ_per_K2_per_mol_of_atoms": 0.89, "density_g_per_cm3": 6.6, "volume_Å3_per_atom": 20.72, "magnetic_order": "none", "formation_energy_with_spin_orbit_eV_per_atom": -0.764, "band_gap_with_spin_orbit_eV": 0.0, "states_at_fermi_level_with_spin_orbit_per_eV_per_atom": 0.38, "dimensions_of_bonding": 3, "is_polar": true, "nearest_neighbours_Å": {"Pt–Ga": 2.64, "Mg–Pt": 2.68, "Ca–Pt": 2.83}, "neighbours": {"Ca1": "3 Pt (1 at 2.96 and 2 at 3.01 Å), 6 Mg (2 at 3.27 and 4 at 3.42 Å) and 4 Ga at 3.29 Å", "Ca2": "3 Pt (1 at 2.83 and 2 at 3.10 Å), 6 Ga (2 at 3.26 and 4 at 3.42 Å) and 4 Mg at 3.28 Å", "Mg": "3 Pt (2 at 2.68 and 1 at 2.69 Å), 3 Ga (2 at 2.95 and 1 at 3.33 Å), 1 Mg at 3.07 Å and 5 Ca (1 at 3.27, 2 at 3.28 and 2 at 3.42 Å)", "Pt1": "2 Ga at 2.64 Å, 4 Mg at 2.68 Å and 3 Ca (1 at 2.96 and 2 at 3.01 Å)", "Pt2": "4 Ga at 2.64 Å, 2 Mg at 2.69 Å and 3 Ca (1 at 2.83 and 2 at 3.10 Å)", "Ga": "3 Pt at 2.64 Å, 3 Mg (2 at 2.95 and 1 at 3.33 Å), 1 Ga at 3.04 Å and 5 Ca (1 at 3.26, 2 at 3.29 and 2 at 3.42 Å)"}, "lowest_mixture_of_other_formulas": [{"formula": "Ca3Pt2Ga2", "space_group": "Pbcm", "share_of_atoms": 0.525, "formation_energy_eV_per_atom": -0.936, "structure_is_from": "the Materials Project"}, {"formula": "Mg3Pt", "space_group": "P6_3cm", "share_of_atoms": 0.2, "formation_energy_eV_per_atom": -0.62, "structure_is_from": "the Materials Project"}, {"formula": "Mg2PtGa", "space_group": "P6_3/mmc", "share_of_atoms": 0.2, "formation_energy_eV_per_atom": -0.709, "structure_is_from": "OQMD"}, {"formula": "CaGa2", "space_group": "P6_3/mmc", "share_of_atoms": 0.075, "formation_energy_eV_per_atom": -0.601, "structure_is_from": "the Materials Project"}], "energy_above_that_mixture_meV_per_atom": 24}, "notes_on_the_results": {"notes": ["No moments survive from a start with parallel spins."]}, "run_times": {"relaxation_and_ground_state": ["The learned potential PET-MAD, first guess at the structure, which DFT may not use (8 atoms): 11 s on 4 vCPUs (AMD EPYC).", "Our DFT code, r²SCAN single point, 4 runs (8 atoms): from 21 s (240 k-points, light settings) to 47 s (540 k-points) on 4 vCPUs (Intel Xeon), summing to 2.3 min.", "Our DFT code, r²SCAN relaxation, 2 runs (8 atoms, 5 steps): 12 s (240 k-points) and 12 s (540 k-points) on 16 vCPUs.", "Our DFT code, r²SCAN single point with band energies (8 atoms, 288 k-points, bands at 244 k-points): 22 s on 16 vCPUs (Intel Xeon).", "Our DFT code, r²SCAN single point with density of states (8 atoms, 108 k-points, 864-point k-mesh for the density of states): 50 s on 4 vCPUs (Intel Xeon).", "Our DFT code, r²SCAN+SOC single point with density of states (8 atoms, 108 k-points, 864-point k-mesh for the density of states): 60 s on 16 vCPUs (Intel Xeon).", "Together these used 41 vCPU-minutes."]}}